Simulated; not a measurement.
{"formula": "Cu2SiS3", "space_group": "Cc", "property": "surface energy and band edges", "of": {"face": "(2 0 -1)", "terminations": ["S, with Si at 0.22 Å beneath it as cut", "Cu, with S at 0.38 Å beneath it as cut"]}, "method": {"name": "r²SCAN on a slab", "program": "dft"}, "notes": ["The cut breaks 10.0 Cu–S (2.26 to 2.33 Å) and 2.5 Si–S (2.24 Å) bonds per nm², for the two new faces together.", "The slab's two sides differ, so its energy and stress are their means, and any pair of numbers is in the order of the terminations.", "The slab is bare and stoichiometric. A learned potential (PET-OMat) chose its cut.", "The remaining notes are on the crystal's structure and ground state.", "A crystal with this formula and space group has been made, but this one began from another, predicted structure, and needn't have the same arrangement of atoms.", "r²SCAN puts Cu's and Ag's filled d levels too high, so such a compound's gap is typically 0.6 to 1.1 eV too narrow, and can close."], "caution": "Some of these results are doubtful; see the notes after them.", "structure": {"cell": {"a": 10.975, "b": 6.319, "c": 7.01, "beta": 120.54}, "sites": [["Cu", "4a", 0, 0.0807, 0], ["Cu", "4a", 0.1671, 0.4139, 0.5263], ["Si", "4a", 0.3163, 0.0831, 0.9914], ["S", "4a", 0.1274, 0.0865, 0.3744], ["S", "4a", 0.2924, 0.4044, 0.9005], ["S", "4a", 0.4456, 0.0746, 0.3682]], "relaxed_in": "r²SCAN", "starting_structure": "a calculated one from the Alexandria database", "slab": {"atoms": 36, "thickness_A": 15.7, "surface_cell": {"a": 6.32, "b": 7.08, "gamma": 63.5}}}, "values": {"mean_surface_energy_J_per_m2": null, "ionisation_energy_eV": null, "electron_affinity_eV": null}, "ground_state": {"method": "r²SCAN", "program": "dft", "energy_above_hull_meV_per_atom": 22, "magnetic_order": "none"}, "notes_on_the_results": {"notes": ["As cut, the slab has an electric field inside, from a polar cut or from charge that passes between its sides, and it wasn't relaxed. Another termination of this face needn't have one. Such a field tilts a slab's levels, and makes its energy depend on its thickness. So its figures are unreliable, and none is given as a value.", "The remaining notes are on the crystal's structure and ground state.", "Another structure of this formula, one from the Materials Project in space group Cc too but with its atoms arranged differently, lies 16 meV per atom below the crystal."], "on_the_method": {"known_error": "None applies, since it gives no value."}}, "run_times": {"this_property": ["The learned potential PET-OMat, first guess at the structure, which DFT may not use (12 atoms): 10 s on 4 vCPUs (AMD EPYC).", "The learned potential PET-OMat, screening and relaxations of candidate slabs, 6 runs (at most 128 atoms): from 64 s (1 face) to 5.9 min (15 faces) on 16 vCPUs, summing to 15 min.", "r²SCAN single point, 25 runs: from 27 s (48 atoms, 6 k-points, cell with vacuum) to 7.8 min (60 atoms, 54 k-points, cell with vacuum) on 16 vCPUs, summing to 44 min.", "r²SCAN single point, 6 runs (12 atoms): from 23 s (140 k-points) to 40 s (180 k-points) on 4 vCPUs, summing to 3.4 min.", "r²SCAN relaxation in a fixed cell, 2 runs (8 k-points, cell with vacuum): 1.9 min (72 atoms, 5 steps) and 2.2 min (48 atoms, 12 steps) on 16 vCPUs.", "r²SCAN single point with band energies (72 atoms, 15 k-points, bands at 17 k-points, cell with vacuum): 3.9 min on 16 vCPUs (Intel Xeon).", "r²SCAN single point with band energies, 2 runs (12 atoms, bands at 1 k-point): 16 s (75 k-points) and 19 s (100 k-points) on 4 vCPUs (Intel Xeon).", "HSE06 single point with band energies (12 atoms, 75 k-points, bands at 2 k-points): 45 s on 16 vCPUs (Intel Xeon).", "HSE06 single point (48 atoms, 6 k-points, cell with vacuum): 3.2 min on 16 vCPUs (Intel Xeon).", "Together these used 19 vCPU-hours.", "These runs were for 9 cuts of its faces together."]}}